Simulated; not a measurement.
{"formula": "Ba2Au4InSi3", "space_group": "P-4m2", "property": "Mössbauer parameters", "of": {"nucleus": "197Au"}, "method": {"name": "r²SCAN", "program": "dft", "known_error": "Those of linear gold(I) were 11 to 38% too small, and those of square-planar gold(III) up to 1.9 mm/s off, most of all where the measured one is near zero."}, "notes": ["Spin–orbit coupling is left out, which can move the gradients at and beside Au and In. In our tests it moved some heavy elements' by next to nothing, and Bi's in Bi₂Se₃ by over half.", "The line was fitted to shifts from −1.47 to +2.45 mm/s, so one outside that range may be further off."], "caution": "Some of these results are doubtful; see the notes after them.", "structure": {"cell": {"a": 4.567, "c": 10.757}, "sites": [["Ba", "2g", 0, 0.5, 0.2419], ["Au", "1a", 0, 0, 0], ["Au", "1b", 0.5, 0.5, 0], ["Au", "2g", 0, 0.5, 0.6436], ["In", "1c", 0.5, 0.5, 0.5], ["Si", "1d", 0, 0, 0.5], ["Si", "2g", 0, 0.5, 0.8803]], "relaxed_in": "r²SCAN", "starting_structure": "a calculated one from the Alexandria database"}, "values": {"sites": {"Au1": {"isomer_shift_mm_per_s": null, "quadrupole_splitting_mm_per_s": -0.2, "Vzz_1e21_V_per_m2": -1.86, "asymmetry": 0, "Vzz_axis": "along c"}, "Au2": {"isomer_shift_mm_per_s": null, "quadrupole_splitting_mm_per_s": -0.05, "Vzz_1e21_V_per_m2": -0.52, "asymmetry": 0, "Vzz_axis": "along c"}, "Au3": {"isomer_shift_mm_per_s": null, "quadrupole_splitting_mm_per_s": -1.08, "Vzz_1e21_V_per_m2": -9.53, "asymmetry": 0.67, "Vzz_axis": "along c (towards a neighbouring Si)"}}}, "ground_state": {"method": "r²SCAN", "program": "dft", "energy_above_hull_meV_per_atom": 61, "magnetic_order": "none"}, "notes_on_the_results": {"notes": ["The parameters are for atoms at rest. Velocities are for the γ ray of 77.3 keV. The splitting has the sign of eQVzz, for the ground level's tabulated quadrupole moment Q of +547 mb (Stone, IAEA, INDC(NDS)-0833, 2021). A site's number counts its element's sites in the structure's order.", "At Au1 the isomer shift comes out as +3.02 mm/s.", "At Au1, a coarser mesh of k-points changes the quadrupole splitting by 0.02 mm/s.", "At Au2 the isomer shift comes out as +3.02 mm/s.", "At Au3 the isomer shift comes out as +4.09 mm/s.", "By Löwdin's projections in the DFT code, Au1's d orbitals hold 9.58 electrons, and dxy + dx²−y² − (dxz + dyz)/2 − dz² is +0.01, with z along the axis of Vzz; Au2's d orbitals hold 9.58 electrons, and dxy + dx²−y² − (dxz + dyz)/2 − dz² is 0.00, with z along the axis of Vzz; Au3's d orbitals hold 9.57 electrons, and dxy + dx²−y² − (dxz + dyz)/2 − dz² is +0.01, with z along the axis of Vzz. These counts move charge from anions to cations, so they compare only between sites with like neighbours, and to about 0.03 electron. A positive imbalance makes Vzz more positive, but uneven p orbitals, which aren't counted, often outweigh it.", "The isomer shift is against a source in Pt, from the density at the nucleus by a straight line that is fitted to the measured shifts of 12 sites. It misses those by nearly a fifth of their range, so the shift isn't given as a value."]}, "run_times": {"this_property": ["r²SCAN single point with electric field gradients (10 atoms, 1,690 k-points): 3.0 min on 4 vCPUs (Intel Xeon).", "r²SCAN single point with electric field gradients on a coarser k-mesh as a check (10 atoms, 784 k-points): 29 s on 4 vCPUs (AMD EPYC).", "r²SCAN single point (10 atoms, 384 k-points): 30 s on 4 vCPUs (AMD EPYC).", "Together these used 16 vCPU-minutes."]}}